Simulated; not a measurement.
{"formula": "ZrCoCu", "space_group": "Cmcm", "property": "plasma frequency and Fermi velocity", "method": {"name": "r²SCAN", "program": "The DFT code and BoltzTraP2 26.3.1", "known_error": "In our tests on 28 metals, its plasma frequencies missed the measured ones by 13% in the median and were mostly too high, most of all in the magnets Fe and FeSn, at 1.7 and 2.6 times the measured."}, "notes": ["BoltzTraP2 interpolated the bands from 2576 irreducible k-points. The sums over the Fermi surface are at 300 K, without spin–orbit coupling. The plasma frequency is Drude's, unscreened. All electrons are taken to have one mean free path λ, which isn't calculated. Correlations that make electrons heavier are left out.", "The remaining notes are on the crystal's structure and ground state.", "r²SCAN puts the magnetic metals Cr, Fe and Co too low in energy beside many of their compounds, so one that has been made can seem unstable, most of all where that element is among its competing phases."], "values": {"plasma_frequency_eV": 4.0, "rms_fermi_velocity_1e5_m_per_s": 3.42, "resistivity_times_mean_free_path_1e-16_ohm_m2": 11.7, "lowest_plasma_frequency_eV": 3.59, "highest_plasma_frequency_eV": 4.27, "resistivity_times_mean_free_path_along_best_axis_1e-16_ohm_m2": 9.56, "resistivity_times_mean_free_path_along_worst_axis_1e-16_ohm_m2": 14.0}, "structure": {"cell": {"a": 3.949, "b": 8.858, "c": 4.962}, "sites": [["Zr", "4c", 0, 0.2953, 0.25], ["Co", "4c", 0, 0.5969, 0.25], ["Cu", "4a", 0, 0, 0]], "relaxed_in": "r²SCAN", "starting_structure": "a calculated one from the Alexandria database"}, "ground_state": {"method": "r²SCAN", "program": "dft", "energy_above_hull_meV_per_atom": 90, "magnetic_order": "none"}, "notes_on_the_results": {"notes": ["The plasma frequency is 4.27 eV along c, 4.10 along a and 3.59 along b, with a root mean square of 4.00. On their own k-mesh, these sums have 0.75 states per eV and atom at the Fermi level.", "The resistivity times λ is 9.56 × 10⁻¹⁶ Ω m² along c, 12.4 along a and 14.0 along b, with a harmonic mean of 11.7."]}, "run_times": {"this_property": ["r²SCAN single point with band energies, 4 runs (6 atoms, 480 k-points): from 18 s (bands at 172 k-points) to 27 s (bands at 320 k-points) on 4 vCPUs (AMD EPYC), summing to 94 s.", "r²SCAN single point with band energies, 4 runs (6 atoms, 480 k-points): from 8 s (bands at 414 k-points) to 15 s (bands at 1,288 k-points) on 16 vCPUs (AMD EPYC), summing to 46 s.", "BoltzTraP2, band interpolation and Boltzmann transport, 4 runs (6 atoms, 6 bands): from 5 s (172 irreducible k-points) to 44 s (2,576 irreducible k-points) on 4 vCPUs (AMD EPYC), summing to 63 s.", "Together these used 23 vCPU-minutes."]}}